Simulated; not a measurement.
{"formula": "Sc4Pd3Zn", "space_group": "P4/mmm", "property": "surface energy and work function", "of": {"face": "(0 0 1)", "terminations": ["Zn, with Sc at 1.65 Å beneath it as cut", "Sc, with Pd at 1.60 Å, Sc at 3.22 Å, Pd at 4.82 Å, Sc at 6.43 Å and Pd at 8.04 Å beneath it as cut"]}, "method": {"name": "r²SCAN on a slab", "program": "dft", "known_error": "In our r²SCAN tests, work functions were 0.2 eV too low on average and up to 0.7 (37 faces of 16 crystals), and five elements' mean surface energies within 21% of measurement; compounds' are untested."}, "notes": ["The surface stress is rough: in our test on one face of a metal, it went from 0.8 to 1.9 N/m with the mesh and the thickness.", "The cut breaks 36.0 Sc–Zn (2.88 Å), 9.0 Pd–Zn (3.25 Å) and 9.0 Sc–Sc (3.29 Å) bonds per nm², for the two new faces together.", "The slab's two sides differ, so its energy and stress are their means, and any pair of numbers is in the order of the terminations.", "The slab is bare and stoichiometric. A learned potential (PET-OMat) chose its cut and starting positions, from which r²SCAN relaxed it, with its middle held. A reconstruction may have been missed, and no other thickness was tried."], "structure": {"cell": {"a": 3.334, "c": 12.938}, "sites": [["Sc", "2g", 0, 0, 0.1242], ["Sc", "2g", 0, 0, 0.3728], ["Pd", "1c", 0.5, 0.5, 0], ["Pd", "2h", 0.5, 0.5, 0.2488], ["Zn", "1d", 0.5, 0.5, 0.5]], "relaxed_in": "r²SCAN", "starting_structure": "a calculated one from the Alexandria database", "slab": {"atoms": 8, "thickness_A": 12.9, "surface_cell": {"a": 3.33, "b": 3.33, "gamma": 90.0}}}, "values": {"mean_surface_energy_J_per_m2": 1.62, "work_function_eV": [4.06, 3.69], "mean_tensile_surface_stress_averaged_over_directions_N_per_m": 1.6, "outer_atoms_move_out_from_slab_middle_A": [{"Zn": 0.0}, {"Sc": -0.06}]}, "ground_state": {"method": "r²SCAN", "program": "dft", "energy_above_hull_meV_per_atom": 1, "magnetic_order": "none"}, "notes_on_the_results": {"notes": ["Another cut of this face gives 1.66 J/m², as the mean of its two sides."]}, "run_times": {"this_property": ["The learned potential PET-OMat, first guess at the structure, which DFT may not use (8 atoms): 13 s on 4 vCPUs (AMD EPYC).", "The learned potential PET-OMat, screening and relaxations of candidate slabs, 3 runs (at most 112 atoms): from 29 s (1 face) to 4.2 min (15 faces) on 16 vCPUs (AMD EPYC), summing to 5.5 min.", "r²SCAN relaxation in a fixed cell, 3 runs (cell with vacuum): from 56 s (40 atoms, 22 k-points, 4 steps) to 98 s (32 atoms, 33 k-points, 4 steps) on 16 vCPUs (Intel Xeon), summing to 3.5 min.", "r²SCAN relaxation in a fixed cell, 2 runs (8 atoms, 121 k-points, cell with vacuum, 4 steps): 48 to 49 s each on 4 vCPUs (Intel Xeon).", "r²SCAN single point, 4 runs: from 87 s (8 atoms, 1,428 k-points) to 2.4 min (32 atoms, 85 k-points, cell with vacuum) on 16 vCPUs (Intel Xeon), summing to 7.8 min.", "r²SCAN single point, 4 runs (8 atoms): from 61 s (289 k-points, cell with vacuum) to 1.9 min (1,700 k-points) on 4 vCPUs (Intel Xeon), summing to 5.2 min.", "Together these used 5.0 vCPU-hours.", "These runs were for 5 cuts of its faces together."]}}